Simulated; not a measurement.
{"formula": "BaBiO3", "space_group": "C2/m", "property": "shifts of the vibrations at Γ with pressure", "method": {"name": "harmonic modes at Γ, from force constants by perturbation theory in r²SCAN, in cells with 1% less and more volume, with the shape and atoms relaxed", "program": "The DFT code, with our own scripts for the modes and their slopes", "known_error": "In our tests on 14 insulators without moments, half of 62 measured slopes, all under 10 cm⁻¹ per GPa, were met within 0.4, and nine in ten within 1.1."}, "notes": ["A Grüneisen parameter is −d ln ν/d ln V, and a slope is that times the frequency over the bulk modulus, both at zero pressure and 0 K.", "In our tests, two codes' Grüneisen parameters differed by up to 0.15 for lines above 170 cm⁻¹, and mostly by up to 0.4 for those from 90 to 150, and none under 90 was compared. For a line near 90 cm⁻¹ that pressure softens fast, they were −5.9 and −4.4.", "Polar modes are taken at their transverse frequencies.", "The cell's angles change too, so the axes' changes needn't add up to the volume's.", "Wavevectors q are in the reciprocal axes of the conventional cell.", "The vibrations are calculated without spin–orbit coupling, which can shift them with such heavy atoms."], "caution": "Some of these results are doubtful; see the notes after them.", "values": {"highest_mode_slope_cm-1_per_GPa": 5.9, "highest_mode_gruneisen_parameter": 1.35, "least_gruneisen_parameter_of_modes_from_50_cm-1": 0.55, "modes": [{"frequency_cm-1": 52, "symmetry": "Bg", "allowed_in": "Raman", "gruneisen_parameter": 1.0, "slope_cm-1_per_GPa": 0.4, "kinetic_energy_and_motion": "O 75%, Ba 25%"}, {"frequency_cm-1": 98, "symmetry": "Ag", "allowed_in": "Raman", "gruneisen_parameter": 2.6, "slope_cm-1_per_GPa": 2.1, "kinetic_energy_and_motion": "Ba 99%"}, {"frequency_cm-1": 107, "symmetry": "Ag", "allowed_in": "Raman", "gruneisen_parameter": 2.5, "slope_cm-1_per_GPa": 2.3, "kinetic_energy_and_motion": "Ba 96%"}, {"frequency_cm-1": 185, "symmetry": "Ag", "allowed_in": "Raman", "gruneisen_parameter": 2.0, "slope_cm-1_per_GPa": 3.1, "kinetic_energy_and_motion": "O 96%"}, {"frequency_cm-1": 291, "symmetry": "Bg", "allowed_in": "Raman", "gruneisen_parameter": 0.55, "slope_cm-1_per_GPa": 1.3, "kinetic_energy_and_motion": "O 99%"}, {"frequency_cm-1": 300, "symmetry": "Ag", "allowed_in": "Raman", "gruneisen_parameter": 0.72, "slope_cm-1_per_GPa": 1.8, "kinetic_energy_and_motion": "O 99%"}, {"frequency_cm-1": 319, "symmetry": "Ag", "allowed_in": "Raman", "gruneisen_parameter": 0.97, "slope_cm-1_per_GPa": 2.6, "kinetic_energy_and_motion": "O 100%"}, {"frequency_cm-1": 481, "symmetry": "Ag", "allowed_in": "Raman", "gruneisen_parameter": 2.37, "slope_cm-1_per_GPa": 9.6, "kinetic_energy_and_motion": "O 100%; stretches Bi–O"}, {"frequency_cm-1": 487, "symmetry": "Bg", "allowed_in": "Raman", "gruneisen_parameter": 2.29, "slope_cm-1_per_GPa": 9.4, "kinetic_energy_and_motion": "O 100%; stretches Bi–O"}, {"frequency_cm-1": 517, "symmetry": "Ag", "allowed_in": "Raman", "gruneisen_parameter": 1.35, "slope_cm-1_per_GPa": 5.9, "kinetic_energy_and_motion": "O 100%; stretches Bi–O"}], "other_modes_as_cm-1_and_gruneisen_parameter": [[64, 3.5], [87, 4.0], [101, 2.7], [101, 2.3], [113, 2.1], [138, 2.7], [140, 1.6], [147, 2.7], [173, 0.76], [190, 0.96], [223, 0.71], [229, 0.92], [230, 1.16], [255, 1.68], [417, 2.58], [420, 2.45], [437, 2.38]], "bulk_modulus_GPa": 118, "percent_change_of_axes_for_1_percent_of_volume": {"a": 0.33, "b": 0.37, "c": 0.27}}, "measured": ["Measured: bulk modulus 157 GPa (high-pressure X-ray diffraction)."], "structure": {"cell": {"a": 10.641, "b": 6.15, "c": 6.207, "beta": 125.33}, "sites": [["Ba", "4i", 0.2489, 0, 0.7425], ["Bi", "2a", 0, 0, 0], ["Bi", "2d", 0, 0.5, 0.5], ["O", "4i", 0.2606, 0, 0.1886], ["O", "8j", 0.0396, 0.2577, 0.3011]], "relaxed_in": "r²SCAN", "starting_structure": "a measured one from the Crystallography Open Database"}, "ground_state": {"method": "r²SCAN", "program": "dft", "energy_above_hull_meV_per_atom": 0, "magnetic_order": "none"}, "notes_on_the_results": {"notes": ["Its harmonic spectrum, by frozen waves, has a mode of 16i cm⁻¹ at the zone-boundary point q = (1, 0, 0), so the crystal may distort at 0 K, and all of this is for the undistorted structure.", "The remaining notes are on the crystal's structure and ground state.", "In r²SCAN, a gap as narrow as this crystal's is often half the real one, or less."]}, "run_times": {"this_property": ["r²SCAN relaxation in a fixed cell, 7 runs (10 atoms, 6×6×6 k-mesh): from 5 s (1 step) to 23 s (5 steps) on 16 vCPUs (AMD EPYC), summing to 1.7 min.", "r²SCAN DFPT Γ-point phonons with their ground state, 4 runs (10 atoms): from 3.6 min (5×5×5 k-mesh) to 17 min (8×8×8 k-mesh) on 16 vCPUs (AMD EPYC), summing to 42 min.", "Together these used 12 vCPU-hours."]}}